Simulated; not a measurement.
{"formula": "ErFe4Al8", "space_group": "I4/mmm", "property": "surface energy and work function", "of": {"face": "(1 0 1)", "terminations": ["ErFe2Al2, with Al at 1.21 Å beneath it as cut", "Al, with Al at 0.27 Å and Fe2Al2 at 0.96 Å beneath it as cut"]}, "method": {"name": "r²SCAN on a slab", "program": "our DFT code", "known_error": "In our r²SCAN tests on four faces of Fe and Ni, work functions were 0.25 to 1.0 eV too low, and Fe's mean surface energy matched measurement; other magnets' are untested."}, "notes": ["The slab was started in the crystal's magnetic order, and no other was tried at the face.", "The surface stress is rough: in our test on one face of a metal, it went from 0.8 to 1.9 N/m with the mesh and the thickness.", "The moments are sizes, for each element's outermost atoms, however deep those lie. Each is within a sphere whose radius is about 0.4 of its atom's shortest bond, so a change in that bond at the face changes the value by that alone.", "The cut breaks 23.0 Al–Al (2.70 to 3.17 Å), 18.4 Fe–Al (2.52 to 2.63 Å), 11.5 Er–Al (2.96 to 3.15 Å), 4.6 Er–Fe (3.31 Å) and 4.6 Fe–Fe (2.50 Å) bonds per nm², for the two new faces together.", "The slab's two sides differ, so its energy and stress are their means, and any pair of numbers is in the order of the terminations.", "The slab is bare and stoichiometric. A learned potential (PET-OMat) chose its cut and starting positions, from which r²SCAN relaxed it, with its middle held. A reconstruction may have been missed, and no other thickness was tried.", "The remaining notes are on the crystal's structure and ground state.", "Er is calculated as trivalent, with its 4f electrons held in the core, so their moment and levels are left out. Its PAW file is pslibrary's, regenerated with an added f projector that was set by agreement with VASP.", "r²SCAN can give a metal moments that are too large, or that the real one lacks, and can choose the wrong order."], "structure": {"cell": {"a": 8.686, "c": 4.99}, "sites": [["Er", "2a", 0, 0, 0], ["Fe", "8f", 0.25, 0.25, 0.25], ["Al", "8i", 0.3409, 0, 0], ["Al", "8j", 0.2785, 0.5, 0]], "relaxed_in": "r²SCAN", "starting_structure": "a calculated one from the Materials Project", "slab": {"atoms": 39, "thickness_A": 13.0, "surface_cell": {"a": 6.63, "b": 6.63, "gamma": 81.9}}}, "values": {"mean_surface_energy_J_per_m2": 1.88, "work_function_eV": [3.96, 4.22], "mean_tensile_surface_stress_averaged_over_directions_N_per_m": 0.6, "outer_atoms_move_out_from_slab_middle_A": [{"Er": -0.03, "Al": 0.0, "Fe": -0.02}, {"Al": -0.11}], "moment_within_spheres_of_topmost_atoms_μB": [{"Fe": 2.73}, {"Fe": 2.26}], "their_moment_within_spheres_in_the_crystal_μB": [{"Fe": 1.98}, {"Fe": 1.98}]}, "ground_state": {"method": "r²SCAN", "program": "our DFT code", "energy_above_hull_meV_per_atom": 0, "magnetic_order_without_4f_moments": "ferromagnetic"}, "notes_on_the_results": {"notes": ["Another cut of this face gives 1.86 J/m², as the mean of its two sides."]}, "run_times": {"this_property": ["The learned potential PET-OMat, first guess at the structure, which DFT may not use (13 atoms): 8 s on 4 vCPUs (AMD EPYC).", "The learned potential PET-OMat, screening and relaxations of candidate slabs, 3 runs (at most 96 atoms): from 45 s (1 face) to 2.9 min (12 faces) on 16 vCPUs (AMD EPYC), summing to 4.6 min.", "Our DFT code, r²SCAN relaxation in a fixed cell, 5 runs (spin-polarised, cell with vacuum): from 73 s (26 atoms, 64 k-points, 5 steps) to 3.5 min (39 atoms, 36 k-points, 6 steps) on 16 vCPUs (AMD EPYC), summing to 10 min.", "Our DFT code, r²SCAN single point, 9 runs (spin-polarised): from 18 s (13 atoms, 11×11×11 k-mesh) to 3.5 min (39 atoms, 81 k-points, cell with vacuum) on 16 vCPUs (AMD EPYC), summing to 16 min.", "Together these used 8.2 vCPU-hours.", "These runs were for 5 cuts of its faces together."]}}